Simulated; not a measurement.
{"material": "amorphous Nb₀.₉B₀.₁O₁.₇₅N₀.₄₄ on GaN", "family": "amorphous insulators on GaN and silicon carbide", "design": {"channel": "GaN", "host": "Nb", "guest": "B", "share": 0.1, "nitrogen": 0.2}, "what": "one periodic stack of amorphous Nb₀.₉B₀.₁O₁.₇₅N₀.₄₄ and GaN(0001), with two interfaces", "formula": "Ga120Nb31B3H18N136O67", "method": "Quenched from the melt with the learned potential PET-MAD, and partly relaxed in r²SCAN with the channel's inner planes held. The barriers use this stack's line-up, HSE06 edges for the channel, and dielectric-dependent PBE0 edges for the vibrating glass. The channel is two mirrored halves, whose backs are capped with hydrogen and face each other across a gap.", "check_against_measurements": {"summary": "Barriers for holes were compared with 18 photoemission values from three groups, mostly of simple oxides on GaN. A change of insulator within one group's values was 0.63 eV off, against 1.03 eV for predicting no change, but among the metal oxides alone it was hardly better than predicting no change. Barriers for electrons failed the same check (1.6 eV off, no better than no change), and oxynitrides, the interface's own dipole and the other properties are unchecked.", "properties": {"barrier for holes": {"bar": "missed, with an error in a change of 0.63 eV, where 0.5 was allowed and predicting no change gives 1.03", "least_change_taken_as_resolved": "0.65 eV"}}, "failed": {"barrier for electrons": "an error in a change of 1.63 eV, against a bar of 0.50 and 1.60 for predicting no change"}}, "known_limit": "Against 12 measured cases on GaN and SiC, ten of this method's conduction edges were within about 0.8 eV, as often high as low. MgO's was about 3 eV too low, and that of an oxide of Al and Ti 1.5 eV too high. So a change in the barrier for electrons between insulators was no better than predicting none.", "caveats": ["By our own rule, a cell is partly crystallised if its cations' strongest Bragg peak is over half a perfect crystal's. Glassy ones have 0.15 to 0.4 of it, and some lie between.", "The hybrid's gaps of these glasses can miss those of real films by about 2 eV either way. Silica's is 9.9 eV against a measured 8.9 (Afanas'ev and Stesmans, 2000), and MgO's barriers on GaN are 2.3 eV for holes and 0.1 for electrons, against a measured 1.2 and 2.8 (Supardan and colleagues, 2019)."], "quench_ps": 13.8, "partly_crystallised": false, "strongest_bragg_peak_of_the_cations": 0.211, "barriers_ev": {"electrons": 0.698, "holes": 0.136}, "r2scan_gap_at_one_k_point_ev": 2.024, "largest_force_left_ev_angstrom": 0.681, "structure_from_learned_potential": {"lattice_angstrom": [[9.567, 5.524, 0.0], [-9.567, 5.524, 0.0], [0.0, 0.0, 48.054]], "sites_fractional": [["Ga", 0.9997, 0.5032, 0.5819], ["Ga", 0.1711, 0.8389, 0.583], ["Ga", 0.0075, 0.0083, 0.5869], ["Ga", 0.1699, 0.3389, 0.5824], ["Ga", 0.3317, 0.6682, 0.586], ["Ga", 0.3387, 0.1719, 0.5833], ["Ga", 0.5042, 0.5124, 0.5847], ["Ga", 0.6698, 0.8393, 0.5843], ["Ga", 0.5046, 0.0047, 0.5841], ["Ga", 0.6733, 0.3381, 0.583], ["Ga", 0.8345, 0.6708, 0.5827], ["Ga", 0.8344, 0.167, 0.5819], ["N", 0.1693, 0.6702, 0.5703], ["N", 0.3387, 0.0053, 0.57], ["N", 0.1712, 0.1711, 0.5711], ["N", 0.3358, 0.5065, 0.5704], ["N", 0.4986, 0.8348, 0.5715], ["N", 0.5055, 0.3427, 0.5722], ["N", 0.6705, 0.6742, 0.5701], ["N", 0.8402, 0.0013, 0.5708], ["N", 0.6678, 0.1691, 0.5697], ["N", 0.8348, 0.5059, 0.5692], ["N", 0.0034, 0.84, 0.5719], ["N", 0.0007, 0.3352, 0.5701], ["Ga", 0.168, 0.6673, 0.5299], ["Ga", 0.3345, 0.0006, 0.5297], ["Ga", 0.1666, 0.1664, 0.5301], ["Ga", 0.3341, 0.5017, 0.5299], ["Ga", 0.4993, 0.833, 0.5305], ["Ga", 0.5009, 0.3351, 0.5304], ["Ga", 0.6669, 0.6677, 0.5298], ["Ga", 0.8345, 0.9992, 0.5301], ["Ga", 0.6662, 0.1665, 0.5294], ["Ga", 0.8335, 0.5009, 0.5292], ["Ga", 0.0005, 0.8348, 0.5304], ["Ga", 0.0001, 0.3334, 0.5294], ["N", 0.0, 0.5, 0.5165], ["N", 0.1667, 0.8333, 0.5165], ["N", 0.0, 0.0, 0.5165], ["N", 0.1667, 0.3333, 0.5165], ["N", 0.3333, 0.6667, 0.5165], ["N", 0.3333, 0.1667, 0.5165], ["N", 0.5, 0.5, 0.5165], ["N", 0.6667, 0.8333, 0.5165], ["N", 0.5, 0.0, 0.5165], ["N", 0.6667, 0.3333, 0.5165], ["N", 0.8333, 0.6667, 0.5165], ["N", 0.8333, 0.1667, 0.5165], ["Ga", 0.0, 0.5, 0.4758], ["Ga", 0.1667, 0.8333, 0.4758], ["Ga", 0.0, 0.0, 0.4758], ["Ga", 0.1667, 0.3333, 0.4758], ["Ga", 0.3333, 0.6667, 0.4758], ["Ga", 0.3333, 0.1667, 0.4758], ["Ga", 0.5, 0.5, 0.4758], ["Ga", 0.6667, 0.8333, 0.4758], ["Ga", 0.5, 0.0, 0.4758], ["Ga", 0.6667, 0.3333, 0.4758], ["Ga", 0.8333, 0.6667, 0.4758], ["Ga", 0.8333, 0.1667, 0.4758], ["N", 0.1667, 0.6667, 0.4625], ["N", 0.3333, 1.0, 0.4625], ["N", 0.1667, 0.1667, 0.4625], ["N", 0.3333, 0.5, 0.4625], ["N", 0.5, 0.8333, 0.4625], ["N", 0.5, 0.3333, 0.4625], ["N", 0.6667, 0.6667, 0.4625], ["N", 0.8333, 1.0, 0.4625], ["N", 0.6667, 0.1667, 0.4625], ["N", 0.8333, 0.5, 0.4625], ["N", 0.0, 0.8333, 0.4625], ["N", 1.0, 0.3333, 0.4625], ["Ga", 0.1667, 0.6667, 0.4217], ["Ga", 0.3333, 1.0, 0.4217], ["Ga", 0.1667, 0.1667, 0.4217], ["Ga", 0.3333, 0.5, 0.4217], ["Ga", 0.5, 0.8333, 0.4217], ["Ga", 0.5, 0.3333, 0.4217], ["Ga", 0.6667, 0.6667, 0.4217], ["Ga", 0.8333, 1.0, 0.4217], ["Ga", 0.6667, 0.1667, 0.4217], ["Ga", 0.8333, 0.5, 0.4217], ["Ga", 0.0, 0.8333, 0.4217], ["Ga", 1.0, 0.3333, 0.4217], ["N", 0.0, 0.5, 0.4084], ["N", 0.1667, 0.8333, 0.4084], ["N", 0.0, 0.0, 0.4084], ["N", 0.1667, 0.3333, 0.4084], ["N", 0.3333, 0.6667, 0.4084], ["N", 0.3333, 0.1667, 0.4084], ["N", 0.5, 0.5, 0.4084], ["N", 0.6667, 0.8333, 0.4084], ["N", 0.5, 0.0, 0.4084], ["N", 0.6667, 0.3333, 0.4084], ["N", 0.8333, 0.6667, 0.4084], ["N", 0.8333, 0.1667, 0.4084], ["Ga", 0.0, 0.5, 0.3677], ["Ga", 0.1667, 0.8333, 0.3677], ["Ga", 0.0, 0.0, 0.3677], ["Ga", 0.1667, 0.3333, 0.3677], ["Ga", 0.3333, 0.6667, 0.3677], ["Ga", 0.3333, 0.1667, 0.3677], ["Ga", 0.5, 0.5, 0.3677], ["Ga", 0.6667, 0.8333, 0.3677], ["Ga", 0.5, 0.0, 0.3677], ["Ga", 0.6667, 0.3333, 0.3677], ["Ga", 0.8333, 0.6667, 0.3677], ["Ga", 0.8333, 0.1667, 0.3677], ["N", 0.1667, 0.6667, 0.3544], ["N", 0.3333, 1.0, 0.3544], ["N", 0.1667, 0.1667, 0.3544], ["N", 0.3333, 0.5, 0.3544], ["N", 0.5, 0.8333, 0.3544], ["N", 0.5, 0.3333, 0.3544], ["N", 0.6667, 0.6667, 0.3544], ["N", 0.8333, 1.0, 0.3544], ["N", 0.6667, 0.1667, 0.3544], ["N", 0.8333, 0.5, 0.3544], ["N", 0.0, 0.8333, 0.3544], ["N", 1.0, 0.3333, 0.3544], ["H", 0.3333, 1.0, 0.3331], ["H", 0.1667, 0.1667, 0.3331], ["H", 0.3333, 0.5, 0.3331], ["H", 0.5, 0.8333, 0.3331], ["H", 0.6667, 0.6667, 0.3331], ["H", 0.6667, 0.1667, 0.3331], ["H", 0.8333, 0.5, 0.3331], ["H", 0.0, 0.8333, 0.3331], ["H", 1.0, 0.3333, 0.3331], ["Ga", 0.9935, 0.4964, 0.9978], ["Ga", 0.1626, 0.8418, 0.9999], ["Ga", 0.0007, 0.0054, 0.9992], ["Ga", 0.1624, 0.3291, 0.0049], ["Ga", 0.3253, 0.6594, 0.9991], ["Ga", 0.3345, 0.1682, 0.0023], ["Ga", 0.498, 0.4964, 0.9999], ["Ga", 0.6663, 0.8356, 0.006], ["Ga", 0.4932, 0.9984, 0.9984], ["Ga", 0.6632, 0.3305, 0.9993], ["Ga", 0.8316, 0.6626, 0.9983], ["Ga", 0.8271, 0.1656, 0.9994], ["N", 0.1614, 0.6691, 0.0111], ["N", 0.331, 0.9993, 0.0144], ["N", 0.1665, 0.1645, 0.0153], ["N", 0.3332, 0.4988, 0.0139], ["N", 0.4941, 0.8288, 0.0118], ["N", 0.5024, 0.3354, 0.0146], ["N", 0.6664, 0.6668, 0.0121], ["N", 0.8336, 0.0011, 0.0139], ["N", 0.6591, 0.1635, 0.0137], ["N", 0.8303, 0.4977, 0.0128], ["N", 0.9916, 0.8325, 0.0125], ["N", 0.9939, 0.3329, 0.0141], ["Ga", 0.1652, 0.6669, 0.053], ["Ga", 0.3334, 0.9999, 0.0543], ["Ga", 0.167, 0.1656, 0.0551], ["Ga", 0.3344, 0.5004, 0.0544], ["Ga", 0.4976, 0.8333, 0.0541], ["Ga", 0.5011, 0.3335, 0.0545], ["Ga", 0.6672, 0.6651, 0.0542], ["Ga", 0.8355, 0.0021, 0.0547], ["Ga", 0.6654, 0.1666, 0.0537], ["Ga", 0.833, 0.4991, 0.0535], ["Ga", 0.9988, 0.8332, 0.0534], ["Ga", 0.9979, 0.3336, 0.0543], ["N", 0.0, 0.5, 0.0674], ["N", 0.1667, 0.8333, 0.0674], ["N", 0.0, 0.0, 0.0674], ["N", 0.1667, 0.3333, 0.0674], ["N", 0.3333, 0.6667, 0.0674], ["N", 0.3333, 0.1667, 0.0674], ["N", 0.5, 0.5, 0.0674], ["N", 0.6667, 0.8333, 0.0674], ["N", 0.5, 0.0, 0.0674], ["N", 0.6667, 0.3333, 0.0674], ["N", 0.8333, 0.6667, 0.0674], ["N", 0.8333, 0.1667, 0.0674], ["Ga", 0.0, 0.5, 0.1081], ["Ga", 0.1667, 0.8333, 0.1081], ["Ga", 0.0, 0.0, 0.1081], ["Ga", 0.1667, 0.3333, 0.1081], ["Ga", 0.3333, 0.6667, 0.1081], ["Ga", 0.3333, 0.1667, 0.1081], ["Ga", 0.5, 0.5, 0.1081], ["Ga", 0.6667, 0.8333, 0.1081], ["Ga", 0.5, 0.0, 0.1081], ["Ga", 0.6667, 0.3333, 0.1081], ["Ga", 0.8333, 0.6667, 0.1081], ["Ga", 0.8333, 0.1667, 0.1081], ["N", 0.1667, 0.6667, 0.1214], ["N", 0.3333, 1.0, 0.1214], ["N", 0.1667, 0.1667, 0.1214], ["N", 0.3333, 0.5, 0.1214], ["N", 0.5, 0.8333, 0.1214], ["N", 0.5, 0.3333, 0.1214], ["N", 0.6667, 0.6667, 0.1214], ["N", 0.8333, 1.0, 0.1214], ["N", 0.6667, 0.1667, 0.1214], ["N", 0.8333, 0.5, 0.1214], ["N", 0.0, 0.8333, 0.1214], ["N", 1.0, 0.3333, 0.1214], ["Ga", 0.1667, 0.6667, 0.1621], ["Ga", 0.3333, 1.0, 0.1621], ["Ga", 0.1667, 0.1667, 0.1621], ["Ga", 0.3333, 0.5, 0.1621], ["Ga", 0.5, 0.8333, 0.1621], ["Ga", 0.5, 0.3333, 0.1621], ["Ga", 0.6667, 0.6667, 0.1621], ["Ga", 0.8333, 1.0, 0.1621], ["Ga", 0.6667, 0.1667, 0.1621], ["Ga", 0.8333, 0.5, 0.1621], ["Ga", 0.0, 0.8333, 0.1621], ["Ga", 1.0, 0.3333, 0.1621], ["N", 0.0, 0.5, 0.1755], ["N", 0.1667, 0.8333, 0.1755], ["N", 0.0, 0.0, 0.1755], ["N", 0.1667, 0.3333, 0.1755], ["N", 0.3333, 0.6667, 0.1755], ["N", 0.3333, 0.1667, 0.1755], ["N", 0.5, 0.5, 0.1755], ["N", 0.6667, 0.8333, 0.1755], ["N", 0.5, 0.0, 0.1755], ["N", 0.6667, 0.3333, 0.1755], ["N", 0.8333, 0.6667, 0.1755], ["N", 0.8333, 0.1667, 0.1755], ["Ga", 0.0, 0.5, 0.2162], ["Ga", 0.1667, 0.8333, 0.2162], ["Ga", 0.0, 0.0, 0.2162], ["Ga", 0.1667, 0.3333, 0.2162], ["Ga", 0.3333, 0.6667, 0.2162], ["Ga", 0.3333, 0.1667, 0.2162], ["Ga", 0.5, 0.5, 0.2162], ["Ga", 0.6667, 0.8333, 0.2162], ["Ga", 0.5, 0.0, 0.2162], ["Ga", 0.6667, 0.3333, 0.2162], ["Ga", 0.8333, 0.6667, 0.2162], ["Ga", 0.8333, 0.1667, 0.2162], ["N", 0.1667, 0.6667, 0.2295], ["N", 0.3333, 1.0, 0.2295], ["N", 0.1667, 0.1667, 0.2295], ["N", 0.3333, 0.5, 0.2295], ["N", 0.5, 0.8333, 0.2295], ["N", 0.5, 0.3333, 0.2295], ["N", 0.6667, 0.6667, 0.2295], ["N", 0.8333, 1.0, 0.2295], ["N", 0.6667, 0.1667, 0.2295], ["N", 0.8333, 0.5, 0.2295], ["N", 0.0, 0.8333, 0.2295], ["N", 1.0, 0.3333, 0.2295], ["H", 0.3333, 1.0, 0.2507], ["H", 0.1667, 0.1667, 0.2507], ["H", 0.3333, 0.5, 0.2507], ["H", 0.5, 0.8333, 0.2507], ["H", 0.6667, 0.6667, 0.2507], ["H", 0.6667, 0.1667, 0.2507], ["H", 0.8333, 0.5, 0.2507], ["H", 0.0, 0.8333, 0.2507], ["H", 1.0, 0.3333, 0.2507], ["Nb", 0.883, 0.1126, 0.8093], ["Nb", 0.8485, 0.4092, 0.6489], ["O", 0.6636, 0.2014, 0.8693], ["Nb", 0.0713, 0.052, 0.6643], ["N", 0.2386, 0.0539, 0.6744], ["N", 0.9793, 0.4737, 0.9571], ["O", 0.9759, 0.6322, 0.6623], ["N", 0.5028, 0.4369, 0.8572], ["O", 0.7275, 0.4646, 0.6675], ["O", 0.7882, 0.6817, 0.8366], ["O", 0.2699, 0.1407, 0.868], ["O", 0.3708, 0.5493, 0.6712], ["O", 0.3193, 0.9059, 0.7279], ["O", 0.9415, 0.8507, 0.6682], ["O", 0.9106, 0.3271, 0.8742], ["O", 0.5432, 0.8667, 0.6658], ["Nb", 0.8375, 0.5062, 0.9336], ["O", 0.5281, 0.6819, 0.8273], ["O", 0.3153, 0.7005, 0.8025], ["N", 0.3407, 0.8816, 0.8957], ["B", 0.7809, 0.2763, 0.8856], ["O", 0.543, 0.1701, 0.7828], ["O", 0.6198, 0.0185, 0.9097], ["O", 0.1697, 0.1398, 0.821], ["Nb", 0.4835, 0.335, 0.9387], ["O", 0.8171, 0.7142, 0.7138], ["O", 0.648, 0.8553, 0.622], ["O", 0.6644, 0.3289, 0.9592], ["O", 0.9465, 0.6108, 0.9033], ["N", 0.4631, 0.9884, 0.9597], ["Nb", 0.3986, 0.0006, 0.7646], ["O", 0.1852, 0.3581, 0.6203], ["Nb", 0.1854, 0.218, 0.8933], ["O", 0.7253, 0.3454, 0.6199], ["O", 0.7792, 0.2329, 0.6658], ["Nb", 0.1986, 0.4142, 0.6563], ["O", 0.662, 0.4675, 0.9107], ["N", 0.2562, 0.9214, 0.7909], ["O", 0.1255, 0.3048, 0.9669], ["N", 0.4252, 0.1734, 0.7375], ["O", 0.8134, 0.1345, 0.6192], ["Nb", 0.3643, 0.0567, 0.7049], ["O", 0.9, 0.9661, 0.8331], ["O", 0.4687, 0.1572, 0.9195], ["N", 0.0344, 0.05, 0.9607], ["O", 0.2839, 0.5932, 0.9626], ["O", 0.1518, 0.6163, 0.8537], ["N", 0.1637, 0.5276, 0.904], ["B", 0.1201, 0.9993, 0.9494], ["O", 0.5357, 0.6674, 0.7676], ["Nb", 0.8381, 0.5977, 0.8077], ["O", 0.8186, 0.7039, 0.7776], ["O", 0.6679, 0.7081, 0.6707], ["O", 0.3496, 0.338, 0.916], ["O", 0.1682, 0.9236, 0.9648], ["Nb", 0.0846, 0.4191, 0.8565], ["O", 0.1137, 0.8513, 0.8476], ["O", 0.045, 0.0396, 0.6258], ["Nb", 0.5095, 0.7722, 0.793], ["Nb", 0.6917, 0.8126, 0.845], ["Nb", 0.5208, 0.9951, 0.8733], ["O", 0.8399, 0.6298, 0.9599], ["O", 0.5153, 0.021, 0.624], ["Nb", 0.8092, 0.6582, 0.6589], ["O", 0.0733, 0.4724, 0.6649], ["O", 0.0628, 0.2316, 0.9238], ["N", 0.7803, 0.1287, 0.9624], ["N", 0.1981, 0.8484, 0.6223], ["N", 0.2056, 0.3511, 0.8675], ["O", 0.7479, 0.1726, 0.814], ["O", 0.3644, 0.2055, 0.9649], ["O", 0.1822, 0.0322, 0.9237], ["O", 0.1766, 0.7506, 0.9337], ["Nb", 0.5154, 0.7, 0.6478], ["O", 0.0225, 0.6482, 0.8071], ["Nb", 0.66, 0.2766, 0.8191], ["O", 0.3889, 0.9072, 0.8416], ["O", 0.0201, 0.0429, 0.8814], ["Nb", 0.7012, 0.6757, 0.7466], ["Nb", 0.6941, 0.0428, 0.6486], ["O", 0.8131, 0.6646, 0.6215], ["Nb", 0.5233, 0.334, 0.7657], ["N", 0.627, 0.9178, 0.8624], ["B", 0.0639, 0.1841, 0.9504], ["Nb", 0.1626, 0.6937, 0.646], ["Nb", 0.3502, 0.0122, 0.6431], ["Nb", 0.8187, 0.8855, 0.7002], ["O", 0.819, 0.007, 0.6693], ["O", 0.0202, 0.3059, 0.8247], ["O", 0.1284, 0.2437, 0.6742], ["Nb", 0.2261, 0.7937, 0.8194], ["O", 0.2725, 0.8232, 0.6711], ["O", 0.5216, 0.4856, 0.9623], ["N", 0.5912, 0.4851, 0.7411], ["O", 0.4092, 0.3443, 0.7938], ["O", 0.9957, 0.0231, 0.7067], ["O", 0.6947, 0.9134, 0.8059], ["Nb", 0.3271, 0.968, 0.9318], ["Nb", 0.6763, 0.5365, 0.8702], ["O", 0.3133, 0.6621, 0.6266], ["O", 0.7053, 0.8506, 0.7309], ["Nb", 0.3697, 0.2788, 0.8335], ["O", 0.7769, 0.3058, 0.9133], ["N", 0.4733, 0.1934, 0.8327], ["Nb", 0.1609, 0.6957, 0.897], ["N", 0.7054, 0.4204, 0.7899], ["O", 0.51, 0.571, 0.6209], ["O", 0.767, 0.4498, 0.8424], ["O", 0.6843, 0.708, 0.8789], ["O", 0.0001, 0.5167, 0.6197], ["Nb", 0.084, 0.0019, 0.8482], ["O", 0.4923, 0.0863, 0.6771], ["Nb", 0.1338, 0.4653, 0.9419], ["O", 0.9333, 0.1233, 0.7757], ["O", 0.3551, 0.1518, 0.6215], ["O", 0.5044, 0.9132, 0.7694], ["Nb", 0.6494, 0.1334, 0.9402]]}, "structure_after_r2scan": {"lattice_angstrom": [[9.567, 5.524, 0.0], [-9.567, 5.524, 0.0], [0.0, 0.0, 48.054]], "sites_fractional": [["Ga", 0.9987, 0.5, 0.5822], ["Ga", 0.1694, 0.8348, 0.5834], ["Ga", 0.0056, 0.0043, 0.5874], ["Ga", 0.1683, 0.3351, 0.5829], ["Ga", 0.3303, 0.6647, 0.5859], ["Ga", 0.3373, 0.168, 0.584], ["Ga", 0.5022, 0.5078, 0.5844], ["Ga", 0.668, 0.8354, 0.5845], ["Ga", 0.5031, 0.0013, 0.5844], ["Ga", 0.6734, 0.3348, 0.583], ["Ga", 0.8318, 0.6662, 0.5836], ["Ga", 0.8324, 0.1628, 0.5826], ["N", 0.1682, 0.6672, 0.5703], ["N", 0.3371, 0.002, 0.5702], ["N", 0.17, 0.1676, 0.5714], ["N", 0.3335, 0.5025, 0.5704], ["N", 0.4976, 0.832, 0.5715], ["N", 0.5045, 0.3385, 0.5724], ["N", 0.669, 0.6707, 0.5702], ["N", 0.8388, 0.9978, 0.5709], ["N", 0.6667, 0.1652, 0.5697], ["N", 0.8344, 0.5033, 0.5693], ["N", 0.0012, 0.8358, 0.5723], ["N", 0.999, 0.3315, 0.5704], ["Ga", 0.1678, 0.6671, 0.5299], ["Ga", 0.3343, 0.0002, 0.5299], ["Ga", 0.1665, 0.166, 0.5304], ["Ga", 0.3336, 0.5012, 0.53], ["Ga", 0.4992, 0.8328, 0.5306], ["Ga", 0.5006, 0.3345, 0.5306], ["Ga", 0.6671, 0.6676, 0.53], ["Ga", 0.8345, 0.9989, 0.5303], ["Ga", 0.6662, 0.1659, 0.5295], ["Ga", 0.8335, 0.5008, 0.5293], ["Ga", 0.9999, 0.8342, 0.5307], ["Ga", 0.9998, 0.333, 0.5297], ["N", 0.0, 0.5, 0.5165], ["N", 0.1667, 0.8333, 0.5165], ["N", 0.0, 0.0, 0.5165], ["N", 0.1667, 0.3333, 0.5165], ["N", 0.3333, 0.6667, 0.5165], ["N", 0.3333, 0.1667, 0.5165], ["N", 0.5, 0.5, 0.5165], ["N", 0.6667, 0.8333, 0.5165], ["N", 0.5, 0.0, 0.5165], ["N", 0.6667, 0.3333, 0.5165], ["N", 0.8333, 0.6667, 0.5165], ["N", 0.8333, 0.1667, 0.5165], ["Ga", 0.0, 0.5, 0.4758], ["Ga", 0.1667, 0.8333, 0.4758], ["Ga", 0.0, 0.0, 0.4758], ["Ga", 0.1667, 0.3333, 0.4758], ["Ga", 0.3333, 0.6667, 0.4758], ["Ga", 0.3333, 0.1667, 0.4758], ["Ga", 0.5, 0.5, 0.4758], ["Ga", 0.6667, 0.8333, 0.4758], ["Ga", 0.5, 0.0, 0.4758], ["Ga", 0.6667, 0.3333, 0.4758], ["Ga", 0.8333, 0.6667, 0.4758], ["Ga", 0.8333, 0.1667, 0.4758], ["N", 0.1667, 0.6667, 0.4625], ["N", 0.3333, 1.0, 0.4625], ["N", 0.1667, 0.1667, 0.4625], ["N", 0.3333, 0.5, 0.4625], ["N", 0.5, 0.8333, 0.4625], ["N", 0.5, 0.3333, 0.4625], ["N", 0.6667, 0.6667, 0.4625], ["N", 0.8333, 1.0, 0.4625], ["N", 0.6667, 0.1667, 0.4625], ["N", 0.8333, 0.5, 0.4625], ["N", 0.0, 0.8333, 0.4625], ["N", 1.0, 0.3333, 0.4625], ["Ga", 0.1667, 0.6667, 0.4217], ["Ga", 0.3333, 1.0, 0.4217], ["Ga", 0.1667, 0.1667, 0.4217], ["Ga", 0.3333, 0.5, 0.4217], ["Ga", 0.5, 0.8333, 0.4217], ["Ga", 0.5, 0.3333, 0.4217], ["Ga", 0.6667, 0.6667, 0.4217], ["Ga", 0.8333, 1.0, 0.4217], ["Ga", 0.6667, 0.1667, 0.4217], ["Ga", 0.8333, 0.5, 0.4217], ["Ga", 0.0, 0.8333, 0.4217], ["Ga", 1.0, 0.3333, 0.4217], ["N", 0.0, 0.5, 0.4084], ["N", 0.1667, 0.8333, 0.4084], ["N", 0.0, 0.0, 0.4084], ["N", 0.1667, 0.3333, 0.4084], ["N", 0.3333, 0.6667, 0.4084], ["N", 0.3333, 0.1667, 0.4084], ["N", 0.5, 0.5, 0.4084], ["N", 0.6667, 0.8333, 0.4084], ["N", 0.5, 0.0, 0.4084], ["N", 0.6667, 0.3333, 0.4084], ["N", 0.8333, 0.6667, 0.4084], ["N", 0.8333, 0.1667, 0.4084], ["Ga", 0.0, 0.5, 0.3677], ["Ga", 0.1667, 0.8333, 0.3677], ["Ga", 0.0, 0.0, 0.3677], ["Ga", 0.1667, 0.3333, 0.3677], ["Ga", 0.3333, 0.6667, 0.3677], ["Ga", 0.3333, 0.1667, 0.3677], ["Ga", 0.5, 0.5, 0.3677], ["Ga", 0.6667, 0.8333, 0.3677], ["Ga", 0.5, 0.0, 0.3677], ["Ga", 0.6667, 0.3333, 0.3677], ["Ga", 0.8333, 0.6667, 0.3677], ["Ga", 0.8333, 0.1667, 0.3677], ["N", 0.1667, 0.6667, 0.3544], ["N", 0.3333, 1.0, 0.3544], ["N", 0.1667, 0.1667, 0.3544], ["N", 0.3333, 0.5, 0.3544], ["N", 0.5, 0.8333, 0.3544], ["N", 0.5, 0.3333, 0.3544], ["N", 0.6667, 0.6667, 0.3544], ["N", 0.8333, 1.0, 0.3544], ["N", 0.6667, 0.1667, 0.3544], ["N", 0.8333, 0.5, 0.3544], ["N", 0.0, 0.8333, 0.3544], ["N", 1.0, 0.3333, 0.3544], ["H", 0.3333, 1.0, 0.3331], ["H", 0.1667, 0.1667, 0.3331], ["H", 0.3333, 0.5, 0.3331], ["H", 0.5, 0.8333, 0.3331], ["H", 0.6667, 0.6667, 0.3331], ["H", 0.6667, 0.1667, 0.3331], ["H", 0.8333, 0.5, 0.3331], ["H", 0.0, 0.8333, 0.3331], ["H", 1.0, 0.3333, 0.3331], ["Ga", 0.9961, 0.4963, 0.9967], ["Ga", 0.1651, 0.8421, 0.9998], ["Ga", 0.0032, 0.0051, 0.9993], ["Ga", 0.1634, 0.3289, 0.004], ["Ga", 0.3268, 0.6598, 0.9981], ["Ga", 0.3373, 0.1691, 0.0024], ["Ga", 0.4997, 0.4969, 0.0002], ["Ga", 0.6682, 0.836, 0.0052], ["Ga", 0.4941, 0.9977, 0.9979], ["Ga", 0.6658, 0.3303, 0.999], ["Ga", 0.8339, 0.6618, 0.9967], ["Ga", 0.8285, 0.1646, 0.9988], ["N", 0.1634, 0.6692, 0.0108], ["N", 0.3328, 0.9994, 0.0144], ["N", 0.1691, 0.1658, 0.0153], ["N", 0.3337, 0.4991, 0.0134], ["N", 0.4956, 0.8285, 0.0117], ["N", 0.5055, 0.3365, 0.0147], ["N", 0.6693, 0.6674, 0.0117], ["N", 0.8356, 0.0011, 0.0138], ["N", 0.6604, 0.1629, 0.0133], ["N", 0.833, 0.498, 0.0122], ["N", 0.9934, 0.8316, 0.0122], ["N", 0.9952, 0.3328, 0.0136], ["Ga", 0.1652, 0.6667, 0.0527], ["Ga", 0.3336, 0.9999, 0.0542], ["Ga", 0.1672, 0.1661, 0.055], ["Ga", 0.334, 0.5004, 0.054], ["Ga", 0.4977, 0.8331, 0.0538], ["Ga", 0.5015, 0.3336, 0.0544], ["Ga", 0.6679, 0.6655, 0.0538], ["Ga", 0.8355, 0.0021, 0.0544], ["Ga", 0.6654, 0.1665, 0.0535], ["Ga", 0.8334, 0.4993, 0.053], ["Ga", 0.9986, 0.8328, 0.0532], ["Ga", 0.998, 0.3336, 0.0539], ["N", 0.0, 0.5, 0.0674], ["N", 0.1667, 0.8333, 0.0674], ["N", 0.0, 0.0, 0.0674], ["N", 0.1667, 0.3333, 0.0674], ["N", 0.3333, 0.6667, 0.0674], ["N", 0.3333, 0.1667, 0.0674], ["N", 0.5, 0.5, 0.0674], ["N", 0.6667, 0.8333, 0.0674], ["N", 0.5, 0.0, 0.0674], ["N", 0.6667, 0.3333, 0.0674], ["N", 0.8333, 0.6667, 0.0674], ["N", 0.8333, 0.1667, 0.0674], ["Ga", 0.0, 0.5, 0.1081], ["Ga", 0.1667, 0.8333, 0.1081], ["Ga", 0.0, 0.0, 0.1081], ["Ga", 0.1667, 0.3333, 0.1081], ["Ga", 0.3333, 0.6667, 0.1081], ["Ga", 0.3333, 0.1667, 0.1081], ["Ga", 0.5, 0.5, 0.1081], ["Ga", 0.6667, 0.8333, 0.1081], ["Ga", 0.5, 0.0, 0.1081], ["Ga", 0.6667, 0.3333, 0.1081], ["Ga", 0.8333, 0.6667, 0.1081], ["Ga", 0.8333, 0.1667, 0.1081], ["N", 0.1667, 0.6667, 0.1214], ["N", 0.3333, 1.0, 0.1214], ["N", 0.1667, 0.1667, 0.1214], ["N", 0.3333, 0.5, 0.1214], ["N", 0.5, 0.8333, 0.1214], ["N", 0.5, 0.3333, 0.1214], ["N", 0.6667, 0.6667, 0.1214], ["N", 0.8333, 1.0, 0.1214], ["N", 0.6667, 0.1667, 0.1214], ["N", 0.8333, 0.5, 0.1214], ["N", 0.0, 0.8333, 0.1214], ["N", 1.0, 0.3333, 0.1214], ["Ga", 0.1667, 0.6667, 0.1621], ["Ga", 0.3333, 1.0, 0.1621], ["Ga", 0.1667, 0.1667, 0.1621], ["Ga", 0.3333, 0.5, 0.1621], ["Ga", 0.5, 0.8333, 0.1621], ["Ga", 0.5, 0.3333, 0.1621], ["Ga", 0.6667, 0.6667, 0.1621], ["Ga", 0.8333, 1.0, 0.1621], ["Ga", 0.6667, 0.1667, 0.1621], ["Ga", 0.8333, 0.5, 0.1621], ["Ga", 0.0, 0.8333, 0.1621], ["Ga", 1.0, 0.3333, 0.1621], ["N", 0.0, 0.5, 0.1755], ["N", 0.1667, 0.8333, 0.1755], ["N", 0.0, 0.0, 0.1755], ["N", 0.1667, 0.3333, 0.1755], ["N", 0.3333, 0.6667, 0.1755], ["N", 0.3333, 0.1667, 0.1755], ["N", 0.5, 0.5, 0.1755], ["N", 0.6667, 0.8333, 0.1755], ["N", 0.5, 0.0, 0.1755], ["N", 0.6667, 0.3333, 0.1755], ["N", 0.8333, 0.6667, 0.1755], ["N", 0.8333, 0.1667, 0.1755], ["Ga", 0.0, 0.5, 0.2162], ["Ga", 0.1667, 0.8333, 0.2162], ["Ga", 0.0, 0.0, 0.2162], ["Ga", 0.1667, 0.3333, 0.2162], ["Ga", 0.3333, 0.6667, 0.2162], ["Ga", 0.3333, 0.1667, 0.2162], ["Ga", 0.5, 0.5, 0.2162], ["Ga", 0.6667, 0.8333, 0.2162], ["Ga", 0.5, 0.0, 0.2162], ["Ga", 0.6667, 0.3333, 0.2162], ["Ga", 0.8333, 0.6667, 0.2162], ["Ga", 0.8333, 0.1667, 0.2162], ["N", 0.1667, 0.6667, 0.2295], ["N", 0.3333, 1.0, 0.2295], ["N", 0.1667, 0.1667, 0.2295], ["N", 0.3333, 0.5, 0.2295], ["N", 0.5, 0.8333, 0.2295], ["N", 0.5, 0.3333, 0.2295], ["N", 0.6667, 0.6667, 0.2295], ["N", 0.8333, 1.0, 0.2295], ["N", 0.6667, 0.1667, 0.2295], ["N", 0.8333, 0.5, 0.2295], ["N", 0.0, 0.8333, 0.2295], ["N", 1.0, 0.3333, 0.2295], ["H", 0.3333, 1.0, 0.2507], ["H", 0.1667, 0.1667, 0.2507], ["H", 0.3333, 0.5, 0.2507], ["H", 0.5, 0.8333, 0.2507], ["H", 0.6667, 0.6667, 0.2507], ["H", 0.6667, 0.1667, 0.2507], ["H", 0.8333, 0.5, 0.2507], ["H", 0.0, 0.8333, 0.2507], ["H", 1.0, 0.3333, 0.2507], ["Nb", 0.8998, 0.0798, 0.8117], ["Nb", 0.8464, 0.3942, 0.6492], ["O", 0.6908, 0.1909, 0.8684], ["Nb", 0.0662, 0.032, 0.665], ["N", 0.2327, 0.0336, 0.6752], ["N", 0.9869, 0.4783, 0.956], ["O", 0.9675, 0.6146, 0.6625], ["N", 0.5396, 0.3847, 0.8563], ["O", 0.7197, 0.442, 0.6671], ["O", 0.7893, 0.6466, 0.8344], ["O", 0.2794, 0.1116, 0.872], ["O", 0.3594, 0.5337, 0.6708], ["O", 0.3168, 0.8651, 0.7289], ["O", 0.9317, 0.8324, 0.6662], ["O", 0.9292, 0.2889, 0.8787], ["O", 0.5315, 0.8517, 0.665], ["Nb", 0.8388, 0.4997, 0.9325], ["O", 0.5329, 0.6565, 0.8285], ["O", 0.3274, 0.6548, 0.7993], ["N", 0.3685, 0.8759, 0.8975], ["B", 0.8, 0.2582, 0.8872], ["O", 0.5544, 0.1309, 0.7828], ["O", 0.6309, 0.0175, 0.9081], ["O", 0.1861, 0.0818, 0.8244], ["Nb", 0.4906, 0.3348, 0.9397], ["O", 0.8069, 0.6754, 0.7088], ["O", 0.644, 0.8435, 0.6222], ["O", 0.6694, 0.3243, 0.9592], ["O", 0.8955, 0.5681, 0.8967], ["N", 0.4619, 0.9776, 0.959], ["Nb", 0.4074, 0.958, 0.765], ["O", 0.1781, 0.3452, 0.621], ["Nb", 0.1951, 0.203, 0.8951], ["O", 0.7288, 0.3343, 0.6191], ["O", 0.7719, 0.2161, 0.6659], ["Nb", 0.187, 0.3929, 0.6574], ["O", 0.6509, 0.4471, 0.9129], ["N", 0.2723, 0.8829, 0.7919], ["O", 0.13, 0.306, 0.966], ["N", 0.4207, 0.1296, 0.7387], ["O", 0.8102, 0.1232, 0.6197], ["Nb", 0.3513, 0.0147, 0.7061], ["O", 0.9111, 0.9304, 0.8354], ["O", 0.474, 0.1513, 0.9193], ["N", 0.0433, 0.0494, 0.961], ["O", 0.2873, 0.6047, 0.961], ["O", 0.1523, 0.5813, 0.8497], ["N", 0.1629, 0.534, 0.9027], ["B", 0.1262, 0.9957, 0.9497], ["O", 0.5552, 0.6225, 0.7688], ["Nb", 0.8485, 0.5639, 0.8075], ["O", 0.8336, 0.6578, 0.774], ["O", 0.6568, 0.6907, 0.67], ["O", 0.3569, 0.3328, 0.9163], ["O", 0.171, 0.9128, 0.9637], ["Nb", 0.0941, 0.392, 0.8583], ["O", 0.115, 0.8069, 0.8592], ["O", 0.0435, 0.0293, 0.6261], ["Nb", 0.5316, 0.738, 0.7918], ["Nb", 0.698, 0.7845, 0.8463], ["Nb", 0.5337, 0.9839, 0.8707], ["O", 0.8409, 0.6282, 0.9584], ["O", 0.5121, 0.0126, 0.624], ["Nb", 0.798, 0.6363, 0.6599], ["O", 0.06, 0.4494, 0.6649], ["O", 0.0723, 0.224, 0.9231], ["N", 0.7815, 0.1212, 0.962], ["N", 0.1971, 0.8402, 0.6226], ["N", 0.2225, 0.3359, 0.8685], ["O", 0.7642, 0.1447, 0.8138], ["O", 0.3714, 0.1965, 0.9653], ["O", 0.1934, 0.0393, 0.9246], ["O", 0.1366, 0.7676, 0.9209], ["Nb", 0.5048, 0.6856, 0.6476], ["O", 0.0358, 0.6239, 0.8063], ["Nb", 0.6799, 0.2452, 0.8232], ["O", 0.3773, 0.8417, 0.8445], ["O", 0.0265, 0.0265, 0.8829], ["Nb", 0.7082, 0.6265, 0.7449], ["Nb", 0.6899, 0.0278, 0.6489], ["O", 0.8017, 0.6446, 0.622], ["Nb", 0.5293, 0.2857, 0.7684], ["N", 0.6421, 0.9067, 0.8602], ["B", 0.0723, 0.1831, 0.9502], ["Nb", 0.1572, 0.6832, 0.6459], ["Nb", 0.3479, 0.0048, 0.6436], ["Nb", 0.8086, 0.8562, 0.6998], ["O", 0.8049, 0.985, 0.6709], ["O", 0.0295, 0.2669, 0.8276], ["O", 0.1204, 0.2231, 0.6751], ["Nb", 0.2403, 0.7369, 0.8178], ["O", 0.2613, 0.8058, 0.6726], ["O", 0.52, 0.4825, 0.9628], ["N", 0.6056, 0.4354, 0.742], ["O", 0.4177, 0.2863, 0.7982], ["O", 0.987, 0.9923, 0.7065], ["O", 0.7118, 0.8788, 0.8051], ["Nb", 0.3336, 0.9686, 0.9306], ["Nb", 0.7082, 0.5132, 0.8715], ["O", 0.3112, 0.657, 0.626], ["O", 0.707, 0.8097, 0.7319], ["Nb", 0.3908, 0.2163, 0.8372], ["O", 0.7844, 0.2972, 0.9135], ["N", 0.4864, 0.1186, 0.8372], ["Nb", 0.1844, 0.7148, 0.8893], ["N", 0.7119, 0.3794, 0.7925], ["O", 0.5023, 0.5593, 0.6206], ["O", 0.8065, 0.4293, 0.8421], ["O", 0.6924, 0.6759, 0.8781], ["O", 0.0023, 0.5118, 0.6199], ["Nb", 0.089, 0.9627, 0.8535], ["O", 0.4825, 0.0635, 0.6778], ["Nb", 0.141, 0.4704, 0.9398], ["O", 0.9607, 0.0936, 0.7789], ["O", 0.3533, 0.1444, 0.6221], ["O", 0.5161, 0.8695, 0.7682], ["Nb", 0.652, 0.1245, 0.9393]]}, "definitions": "The barrier for holes is the channel's valence edge less the insulator's, and that for electrons is the insulator's conduction edge less the channel's. By our own rule, the glass's valence edge passes over one filled level for every 20 anions, which in oxides usually puts it 0.2 to 0.7 eV under the highest, and with nitrogen can put it further. Its conduction edge passes over up to as many empty levels that are spread over fewer than ten atoms.", "run_times": ["r²SCAN and HSE06 on the channel's crystal (4 atoms): 11 s on 16 vCPUs (Intel Xeon).", "melt, quench and vibrations of the glass with PET-MAD, 6 runs (102 atoms): 1,749 to 2,222 s each on 4 vCPUs (AMD EPYC).", "r²SCAN relaxation of the glass in the DFT code, 6 runs (102 atoms): 201 to 1,009 s each on 16 vCPUs (Intel Xeon).", "levels of the glass in the DFT code, once with HSE06 and twice with dielectric-dependent PBE0, 6 runs (102 atoms): 433 to 757 s each on 16 vCPUs (Intel Xeon).", "melt and quench of the insulator on the channel with PET-MAD, 10 runs (285 atoms): 523 to 1,616 s each on 16 vCPUs (AMD EPYC, Intel Xeon).", "r²SCAN relaxation of the stack in the DFT code, 10 runs (375 atoms): 685 to 2,504 s each on 16 vCPUs (Intel Xeon)."]}